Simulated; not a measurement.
{"formula": "Ge3Si", "space_group": "P-4m2", "property": "lattice thermal conductivity", "of": {"temperature_K": 600}, "method": {"name": "the phonons' Boltzmann equation with three-phonon, four-phonon and isotope scattering, and wave-like tunnelling between branches, on forces from r²SCAN", "program": "The DFT code, phono3py 4.13 and FourPhonon 1.3, with our own scripts for the force constants", "known_error": "In our test of r²SCAN near 300 K on 44 crystals that are bonded in three dimensions, it lay typically 13% above single crystals' measured values and 50% above polycrystals', and one in ten was off by a factor of 2."}, "notes": ["The conductivity is the ordered model's. Scattering by disorder is left out, so the disordered alloy's may be several times lower, above all where it mixes unlike masses.", "The conductivity is a mean over directions, for the perfect lattice as it is at 0 K, whether or not that survives to this temperature.", "The force constants were fitted to the forces in 128 randomly displaced supercells, with Born charges found by perturbation theory with r²SCAN.", "The strongest bonds set the cubic forces' share, which says little of a loosely held atom.", "The carriers' medians are weighted by the heat that each mode carries, and that of the free path needn't be the product of the other two. These medians follow whichever modes still carry the heat, so more scattering can raise them.", "Branches are counted from the lowest at each wavevector.", "The phonons' mesh has 3,757 wavevectors, and a listed mode's share of the heat is that of all its equivalent wavevectors together. The modes nearest Γ also stand for the longer waves that the mesh misses, so their shares, and those of the lowest frequencies, depend on the mesh.", "The grains' walls are taken to scatter every phonon.", "Wavevectors q are in the reciprocal axes of the conventional cell."], "values": {"conductivity_W_per_m_K": 26, "conductivity_by_axis_W_per_m_K": {"a": 27, "b": 27, "c": 23}, "isotopically_pure_conductivity_W_per_m_K": 28, "conductivity_in_100_nm_grains_W_per_m_K": 11, "lattice_thermal_diffusivity_mm2_per_s": 14, "isochoric_heat_capacity_MJ_per_m3_K": 1.82, "heat_carriers": {"median_free_path_nm": 190, "median_speed_km_per_s": 2.9, "median_lifetime_ps": 55, "percent_of_heat_capacity_that_carries_half_the_heat": 1.1}, "frequency_below_which_heat_is_carried_cm-1": {"50%": 60, "90%": 126}, "percent_of_heat_by_frequency_cm-1": {"0 to 20": 5, "20 to 40": 23, "40 to 60": 21, "60 to 80": 17, "80 to 100": 13, "100 to 120": 9, "120 to 140": 4, "140 to 160": 2, "160 to 180": 2, "over 180": 4}, "percent_of_heat_by_branch": {"1": 34, "2": 23, "3": 25, "4": 7, "5": 7, "6": 2, "7 to 12": 1}, "modes_that_carry_the_most_heat": [{"branch": 1, "at": "q = (1/17, 0, 0)", "equivalent_wavevectors": 4, "frequency_cm-1": 14, "speed_km_per_s": 2.9, "lifetime_ps": 1300, "percent_of_heat": 4.0}, {"branch": 3, "at": "q = (1/17, 0, 0)", "equivalent_wavevectors": 4, "frequency_cm-1": 29, "speed_km_per_s": 5.8, "lifetime_ps": 290, "percent_of_heat": 3.7}, {"branch": 1, "at": "q = (1/17, 0, 1/13)", "equivalent_wavevectors": 8, "frequency_cm-1": 21, "speed_km_per_s": 3.0, "lifetime_ps": 430, "percent_of_heat": 2.4}, {"branch": 3, "at": "q = (1/17, 1/17, 0)", "equivalent_wavevectors": 4, "frequency_cm-1": 38, "speed_km_per_s": 5.3, "lifetime_ps": 230, "percent_of_heat": 2.1}, {"branch": 1, "at": "q = (1/17, 1/17, 1/13)", "equivalent_wavevectors": 8, "frequency_cm-1": 25, "speed_km_per_s": 3.3, "lifetime_ps": 330, "percent_of_heat": 2.0}, {"branch": 3, "at": "q = (0, 0, 1/13)", "equivalent_wavevectors": 2, "frequency_cm-1": 25, "speed_km_per_s": 5.3, "lifetime_ps": 400, "percent_of_heat": 1.9}, {"branch": 3, "at": "q = (1/17, 0, 1/13)", "equivalent_wavevectors": 8, "frequency_cm-1": 41, "speed_km_per_s": 6.0, "lifetime_ps": 86, "percent_of_heat": 1.9}, {"branch": 1, "at": "q = (2/17, 1/17, 2/13)", "equivalent_wavevectors": 16, "frequency_cm-1": 41, "speed_km_per_s": 2.7, "lifetime_ps": 260, "percent_of_heat": 1.7}], "heat_capacity_weighted_anharmonic_linewidth_percent_of_frequency": 0.81, "cubic_forces_at_classical_thermal_displacements_percent_of_harmonic": 20, "four_phonon_percent_of_heat_carrying_phonons_scattering": 15, "tunnelling_percent_of_conductivity": 0}, "structure": {"cell": {"a": 3.967, "c": 5.604}, "sites": [["Ge", "1a", 0, 0, 0], ["Ge", "2g", 0, 0.5, 0.2557], ["Si", "1c", 0.5, 0.5, 0.5]], "relaxed_in": "r²SCAN", "starting_structure": "an ordered model of a disordered alloy, made by putting other elements into a structure from the Materials Project or the Crystallography Open Database and relaxing it with the learned potential PET-OMat"}, "ground_state": {"method": "r²SCAN", "program": "dft", "energy_above_hull_meV_per_atom": 8, "magnetic_order": "none"}, "notes_on_the_results": {"notes": ["The conductivity would be 18% higher without four-phonon scattering, and 1% lower in the relaxation-time approximation.", "Our own correction for the longest sound waves, which phono3py's mesh samples poorly, gives 9% of the conductivity.", "A separate calculation of its harmonic spectrum, by frozen waves, found no imaginary mode at its own wavevectors.", "The remaining notes are on the crystal's structure and ground state.", "At its size, the gap in r²SCAN is typically 20 to 40% too narrow, by our tests, and can be under half the real one."]}, "run_times": {"this_property": ["Drawing of randomly displaced supercells: 1 s on 4 vCPUs (AMD EPYC).", "r²SCAN single point, 124 runs: from 6 s (16 atoms, 2×2×2 k-mesh) to 27 s (28 atoms, 15 k-points) on 4 vCPUs (AMD EPYC), summing to 33 min.", "r²SCAN single point, 8 runs: from 10 s to 15 s (both of those: 32 atoms, 3×3×3 k-mesh) on 16 vCPUs (AMD EPYC), summing to 99 s.", "r²SCAN DFPT permittivity and Born charges with their ground state (4 atoms, 256 k-points, 1,372-point k-mesh for the density and further k-points of its own for the field's response): 87 s on 4 vCPUs (AMD EPYC).", "phono3py and FourPhonon, phonon Boltzmann transport with three-phonon scattering and randomly sampled four-phonon processes, after a fit of force constants to given forces (4 atoms, 3,757 three-phonon q-points): 3.0 min on 16 vCPUs (AMD EPYC).", "Together these used 3.6 vCPU-hours."]}}